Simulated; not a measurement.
{"formula": "TiGeO4", "space_group": "Cmmm", "property": "point defect", "of": {"defect": "Cl on O's site", "site": ["O", "4h", 0.2002, 0, 0.5]}, "method": {"name": "HSE06 supercell at one k-point, with the atoms held where r²SCAN left them after a search in PBEsol, and corrected for its size", "program": "VASP 6.6.1, with our DFT code for the band gap and the permittivities, and pydefect 0.10.1 for the correction", "known_error": "Twenty donors' levels were 0.13 eV from measured ones on average, but the eight deeper than 0.1 eV were 0.3 off and the worst 1.2."}, "notes": ["Charges from +1 to −1 were calculated, in a supercell of 78 atoms whose images lie 9.5 Å apart. There, at one mean-value k-point, away from Γ, VASP relaxed eleven defect structures with PBEsol, and then, with r²SCAN, the best at each charge that the defect held. A relaxation stops, often at its first step in the second functional, once it is predicted to gain under 4 meV more in the first or 8 meV in the second, and that gain is counted. One that runs out of steps may have up to 50 meV left. The size correction (after Kumagai and Oba) uses a static permittivity of 23 to 109 by axis. Of two sites it is on the one that is lowest at a charge of +1, by 0.01 eV in PBEsol. Its other charges were started only there, and on another site its levels may differ.", "Only the nearest neighbours are listed, so longer bonds may be left out.", "In such a compound of Ti, HSE06's gap may be too wide as well as too narrow, and the levels' depths err with it.", "The remaining notes are on the crystal's structure and ground state.", "The gap in r²SCAN is typically 20 to 30% too narrow, by our tests."], "caution": "Some of these results are doubtful; see the notes after them.", "values": {"host_band_gap_eV": 2.9, "stable_charges": [1, 0], "further_charges_may_be_stable": true, "transition_levels": [{"charges": "+1/0", "above_valence_band_eV": 2.85, "below_conduction_band_eV": 0.05}]}, "structure": {"cell": {"a": 6.384, "b": 6.42, "c": 2.894}, "sites": [["Ti", "2a", 0, 0, 0], ["Ge", "2c", 0.5, 0, 0.5], ["O", "4h", 0.2002, 0, 0.5], ["O", "4i", 0, 0.3098, 0]], "relaxed_in": "r²SCAN", "starting_structure": "a calculated one, made by putting other elements into a structure from the Materials Project or the Crystallography Open Database and relaxing it with the learned potential PET-OMat"}, "ground_state": {"method": "r²SCAN", "program": "our DFT code", "energy_above_hull_meV_per_atom": 15, "magnetic_order": "none"}, "notes_on_the_results": {"notes": ["VASP then ran HSE06 on two of the defect's structures and on the perfect cell, with the atoms held. Those are the states that were stable in r²SCAN or might become so, and the hybrid hasn't tested any other charge. The valence-band top is the perfect cell's highest level, moved by r²SCAN's step from its k-point to the true top, and the gap of 2.9 eV is HSE06's by our DFT code.", "As the Fermi level rises through the gap, the defect's charge goes from +1 to 0. (+1/0) lies 2.85 eV above the valence-band top and 0.05 eV below the conduction-band bottom. No negative state was found to be stable in the gap (but no starting structure put a second electron into the first one's distortion).", "Counting from the valence-band top, the study from r²SCAN's energies, in the same gap, has (+1/0) at 2.76 eV. That study's energy at a charge of 0 isn't plain r²SCAN's, whose self-interaction tends to spread a carrier. The trapped electron's energy is taken from its orbital, as calculated in the same structure without that carrier.", "At a charge of +1, it has 1 Ge at 2.18 Å and 2 Ti at 2.27 Å, where O had 1 Ge at 1.91 Å and 2 Ti at 1.93 Å. At a charge of 0, with one unpaired electron and 72% of the atoms' spin on two Ti, it has 1 Ge at 2.19 Å and 2 Ti at 2.27 Å, where O had 1 Ge at 1.91 Å and 2 Ti at 1.93 Å.", "At a charge of −1 the extra electrons spread widely from each of the search's usual starting structures that settled in PBEsol, whose conduction band lies too low. So four distorted starting structures were relaxed again at a k-point where that band lies 0.31 eV higher. None gave a settled structure with those electrons localised in the gap. A DX centre isn't ruled out."]}, "run_times": {"this_property": ["Our DFT code, r²SCAN single point (6 atoms, 144 k-points): 5 s on 4 vCPUs (Intel Xeon 6975P-C).", "Our DFT code, HSE06 single point with band energies (6 atoms, 200 k-points, bands at 1 k-point): 20 s on 16 vCPUs (Intel Xeon).", "Our DFT code, r²SCAN single point with band energies (6 atoms, 432 k-points, bands at 4 k-points): 5 s on 4 vCPUs (AMD EPYC 9R45).", "Our DFT code, r²SCAN DFPT Γ-point phonons, permittivity and Born charges with their ground state (6 atoms, 252 k-points, further k-points of its own for the field's response): 43 s on 4 vCPUs (Intel Xeon 6975P-C).", "Our DFT code, r²SCAN DFPT Γ-point phonons with their ground state (6 atoms, 1,000 k-points): 91 s on 4 vCPUs (Intel Xeon Platinum 8488C).", "pydefect, finite-size charge corrections, 14 runs: 2 to 4 s each on 4 vCPUs, summing to 38 s.", "Its runs, timed or not, include those on the perfect crystal, and the semilocal search for the defect's structures."]}}